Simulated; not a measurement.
{"formula": "CaCr2Se4", "space_group": "P2/m", "property": "relaxed structure and formation energy", "method": {"name": "r²SCAN", "program": "dft", "known_error": "On compounds other than oxides and halides in our tests, it missed measured formation enthalpies by 0.06 eV per atom and volumes by 1.6% on average. Its competing phases and elements may have used any of our builds. Put on one zero, their energies agreed within 0.13 meV per atom in nine of ten, but about one magnetic run in fifty ended in another state."}, "notes": ["A learned potential took the relaxation's first steps, and DFT finished it. No distortion of lower symmetry was looked for, except any that an order of spins or orbitals brings, so the crystal may be unstable against one.", "The hull is built from a list of measured and predicted phases of these elements, in the same method. Most of those were relaxed by a learned potential and then loosely by DFT, which in a few left the potential's cell as it was.", "In our tests the cohesive energies of 22 transition metals missed by 0.4 eV per atom on average, and a compound carries its elements' errors in proportion.", "A label such as Cr1 counts that element's sites, in the structure's order.", "The formation energy is relative to fcc Ca, antiferromagnetic bcc Cr and trigonal Se.", "Our list of phases has no other structure of this formula, so none was compared.", "r²SCAN can choose the wrong magnetic order, or give one to a crystal that really has none."], "caution": "Some of these results are doubtful; see the notes after them.", "structure": {"cell": {"a": 6.394, "b": 3.782, "c": 6.95, "beta": 107.52}, "sites": [["Ca", "1a", 0, 0, 0], ["Cr", "1f", 0, 0.5, 0.5], ["Cr", "1g", 0.5, 0, 0.5], ["Se", "2m", 0.2363, 0, 0.7071], ["Se", "2n", 0.2689, 0.5, 0.2911]], "relaxed_in": "r²SCAN", "before_relaxation": {"source": "a calculated one, made by putting other elements into a structure from the Materials Project or the Crystallography Open Database and relaxing it with the learned potential PET-OMat", "space_group": "P2/m", "cell": {"a": 6.435, "b": 3.801, "c": 6.967, "beta": 107.78}, "sites": [["Ca", "1a", 0, 0, 0], ["Cr", "1f", 0, 0.5, 0.5], ["Cr", "1g", 0.5, 0, 0.5], ["Se", "2m", 0.2354, 0, 0.7046], ["Se", "2n", 0.2689, 0.5, 0.2937]]}}, "values": {"formation_energy_eV_per_atom": -1.227, "energy_above_hull_meV_per_atom": 32, "cohesive_energy_eV_per_atom": 3.97, "band_gap_eV": 0.66, "gap_is_direct": false, "least_direct_gap_eV": 1.07, "density_g_per_cm3": 4.77, "volume_Å3_per_atom": 22.89, "magnetic_order": "ferromagnetic", "kind_of_order_is_decided_in_this_method": false, "net_moment_μB_per_formula_unit": 6.0, "dimensions_of_bonding": 3, "is_polar": false, "nearest_neighbours_Å": {"Cr–Se": 2.52, "Ca–Se": 2.88}, "neighbours": {"Ca": "6 Se (2 at 2.88 and 4 at 2.92 Å) [CaSe₆ octahedron, angles 81 to 99°]", "Cr1": "6 Se (2 at 2.56 and 4 at 2.57 Å) [CrSe₆ octahedron, angles 85 to 95°]", "Cr2": "6 Se (2 at 2.52 and 4 at 2.56 Å) [CrSe₆ octahedron, angles 85 to 95°]", "Se1": "3 Cr (1 at 2.52 and 2 at 2.57 Å) and 1 Ca at 2.88 Å", "Se2": "3 Cr at 2.56 Å and 2 Ca at 2.92 Å"}, "shortest_distances_of_other_pairs_Å": {"Cr–Cr": 3.71, "Ca–Ca": 3.78, "Ca–Cr": 3.95}, "lowest_mixture_of_other_formulas": [{"formula": "Cr2Se3", "space_group": "R-3", "share_of_atoms": 0.714, "formation_energy_eV_per_atom": -0.834, "structure_is_from": "the Materials Project"}, {"formula": "CaSe", "space_group": "Fm-3m", "share_of_atoms": 0.286, "formation_energy_eV_per_atom": -2.324, "structure_is_from": "the Materials Project"}], "energy_above_that_mixture_meV_per_atom": 32}, "notes_on_the_results": {"notes": ["Through its 6 Se, Ca shares edges with 2 Ca and 6 Cr, and corners with 6 Cr. Through its 6 Se, Cr1 shares edges with 4 Ca and 6 Cr. Through its 6 Se, Cr2 shares edges with 2 Ca and 6 Cr, and corners with 6 Ca.", "The magnetic order is undecided, since the lowest states are too close to rank with confidence.", "The gap depends on the order: in r²SCAN and on the same k-points, another state, with opposed spins and no net moment, has a gap that is 0.22 eV wider.", "The band gap is indirect, from Γ to a point near k = (0.26, 0.25, 0.25). Both edges of the gap belong to the majority spin. The least direct gap within one spin lies at a point near k = (0.23, 0.21, 0.21). Here k is in the reciprocal axes of the conventional cell.", "Without a U, the gap in r²SCAN of a compound with moments on an open d shell can be several times too narrow."]}, "run_times": {"relaxation_and_ground_state": ["r²SCAN single point (7 atoms, 54 k-points, spin-polarised): 10 s on 4 vCPUs (AMD EPYC).", "r²SCAN relaxation (7 atoms, 120 k-points, spin-polarised, 5 steps): 14 s on 16 vCPUs (AMD EPYC).", "r²SCAN single point, 17 runs: from 9 s (7 atoms, 80 k-points, light settings) to 32 s (7 atoms, 256 k-points, spin-polarised) on 4 vCPUs (AMD EPYC), summing to 4.5 min.", "r²SCAN single point, 7 runs (spin-polarised): from 7 s (14 atoms, 40 k-points, light settings) to 16 s (14 atoms, 120 k-points) on 16 vCPUs (AMD EPYC), summing to 85 s.", "r²SCAN relaxation (14 atoms, 60 k-points, spin-polarised, 5 steps): 19 s on 16 vCPUs (AMD EPYC).", "r²SCAN single point with band energies, 3 runs (7 atoms, 240 k-points, spin-polarised): from 11 s (bands at 15 k-points) to 16 s (bands at 237 k-points) on 16 vCPUs (AMD EPYC), summing to 41 s.", "Together these used 61 vCPU-minutes."]}}